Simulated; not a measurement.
{"formula": "Bi2Fe2Al2O9", "space_group": "Pbam", "property": "magnetic ground state among collinear orders", "method": {"name": "r²SCAN+U (U = 2.5 eV on Fe)", "program": "dft", "known_error": "On oxides and halides with a U in our tests, it told rightly whether a magnet has a net moment or is an antiferromagnet in 158 of 184, missed measured ordered moments by 0.3 μB on average, and gave an order to 10 of 11 that really have none. Its competing phases and elements may have used any of our builds. Put on one zero, their energies agreed within 0.13 meV per atom in nine of ten, but about one magnetic run in fifty ended in another state."}, "notes": ["The moments are spins alone, and a site's is that within a sphere whose radius is about 0.4 of its atom's shortest bond.", "A label such as O4 counts that element's sites, in the structure's order.", "The values with spin–orbit coupling rest on a further run, with no atom moved and the spins started along c. All the others leave it out.", "In our tests on oxides, the gap in r²SCAN with a U missed measured ones by 0.5 eV on average, and was about as often too wide as too narrow."], "caution": "Some of these results are doubtful; see the notes after them.", "values": {"magnetic_order": "antiferromagnetic", "kind_of_order_is_decided_in_this_method": true, "net_moment_μB_per_formula_unit": 0.0, "site_moments_μB": {"Fe": [3.97, -3.97], "O4": [0.07, -0.07]}, "with_spin_orbit": {"sizes_of_spin_moments_μB": {"Fe": 3.97}}, "without_it_on_the_same_k_points": {"sizes_of_spin_moments_μB": {"Fe": 3.97}}, "list_of_orders": [{"order": "the ground state's order (spins opposed in all of the Fe–Fe pairs at 2.80 Å, all at 3.09 Å and none at 5.75 Å)", "energy_meV_per_magnetic_atom": -12.5}, {"order": "spins opposed in none of the Fe–Fe pairs at 2.80 Å, none at 3.09 Å and all at 5.75 Å", "energy_meV_per_magnetic_atom": -12.3}, {"order": "spins opposed in none of the Fe–Fe pairs at 2.80 Å, all at 3.09 Å and all at 5.75 Å", "energy_meV_per_magnetic_atom": -11.8}, {"order": "spins opposed in none of the Fe–Fe pairs at 2.80 Å, all at 3.09 Å and half at 5.75 Å", "energy_meV_per_magnetic_atom": -11.5}, {"order": "parallel spins", "energy_meV_per_magnetic_atom": 0}]}, "structure": {"cell": {"a": 7.925, "b": 8.326, "c": 5.906}, "sites": [["Bi", "4g", 0.1827, 0.3218, 0], ["Fe", "4e", 0, 0, 0.2641], ["Al", "4h", 0.1428, 0.6579, 0.5], ["O", "2d", 0, 0.5, 0.5], ["O", "4g", 0.1519, 0.0614, 0], ["O", "4h", 0.146, 0.0901, 0.5], ["O", "8i", 0.1252, 0.7828, 0.2521]], "relaxed_in": "r²SCAN+U (U = 2.5 eV on Fe)", "starting_structure": "a calculated one from the Materials Project"}, "ground_state": {"method": "r²SCAN+U", "program": "dft", "energy_above_hull_meV_per_atom": 19}, "notes_on_the_results": {"notes": ["By their coarse meshes of k-points, the list's energies can be several meV off.", "Spins are opposed in all of the Fe–Fe pairs at 2.79 Å and in all at 3.12 Å. The spins form alternating (001) layers, 2.8 to 3.1 Å apart.", "This is the lowest state found from 14 collinear starts. The list's distances and energies, per Fe, are from rougher runs with fewer k-points, on the structure relaxed from parallel spins. With the two compared states relaxed and with the full k-points, this state lies 14.8 meV per Fe below parallel spins. In rougher runs, whose k-points may differ, another magnetic order lies only 0.3 meV per Fe above the one that is given, and has a gap in r²SCAN+U that is about 0.5 eV narrower. The list leaves out further states, from −11.0 up."]}}